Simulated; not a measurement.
{"series": "ZrO2 with 2n Mo on cation sites and n cation vacancies, in a cell of 32 formula units, stress-free", "what_changes": "the number n", "about": "These values are gathered from the members' own records, and the series may have further members that aren't given here. A pair of members is compared in the methods that have both. The methods disagree on it if two put it in opposite orders, each by more than any stated margin, and it's otherwise too close to tell if one is within that margin. Signs are counted likewise. A percentage is null where the mean size is within the margin. Agreement between methods doesn't show that they're right.", "quantities": [{"quantity": "the monoclinic (P2₁/c) phase's energy over the polar phase's, in meV per formula unit", "methods_and_checks": ["DFT, from structures that the learned potential PET-MAD proposed. Each semilocal functional has its own relaxations, and any other method is a single point on those of r²SCAN+rVV10. The nearest checks against measurements follow, for r²SCAN+rVV10. The tetragonal phase's energy over the monoclinic's at 0 K, against the heats of that change in hot HfO2 and ZrO2: 28% too high on 2 values (mark 30%); the change is 98% off. This missed our marks. Whether the dopants with which one lab found a high remanent polarisation (Y, La, Sr, Ba, Nd, Sm and Er) favour polar over monoclinic HfO2, at 6.25%, more than those with a low one (Al, Ga, In, Mg, Co and Ni): 42 of 42 pairs go the right way. This met our marks. The order within either group wasn't tested. Which way HfO2's phases move with more Y, Sr, Ba, Mg or Ce, against experiment: 5 of 6 go the right way. This met our marks. The wrong one is Mg's."], "members": [{"member": "n = 0 (Zr32O64)", "r²SCAN+rVV10": -34.2, "r²SCAN": -50.4, "PBEsol": -52.7, "LDA": -39.5, "HSE06": -62.7, "RPA@r²SCAN": -39.3}, {"member": "n = 1 (Zr29Mo2O64)", "r²SCAN+rVV10": -33.1, "r²SCAN": -46.5, "PBEsol": -50.8, "LDA": -38.7, "HSE06": -58.6}, {"member": "n = 2 (Zr26Mo4O64)", "r²SCAN+rVV10": -35.5, "r²SCAN": -46.4, "PBEsol": -49.2, "LDA": -39.7, "HSE06": -56.2}], "agreement": {"margin": 2.0, "all methods": {"on_each_member's_sign": {"agree": 3, "disagree": 0}, "on_each_pair's_order": {"agree": 0, "disagree": 1, "too_close_to_tell": 2}}, "r²SCAN against r²SCAN+rVV10": {"on_each_member's_sign": {"agree": 3, "disagree": 0}, "on_each_pair's_order": {"agree": 0, "disagree": 0, "too_close_to_tell": 3}, "mean_difference": -13.5, "mean_absolute_difference_as_percent_of_the_mean_size": 39.4, "mean_absolute_difference_in_changes_between_members_as_percent_of_their_mean_size": null}, "PBEsol against r²SCAN+rVV10": {"on_each_member's_sign": {"agree": 3, "disagree": 0}, "on_each_pair's_order": {"agree": 0, "disagree": 0, "too_close_to_tell": 3}, "mean_difference": -16.6, "mean_absolute_difference_as_percent_of_the_mean_size": 48.5, "mean_absolute_difference_in_changes_between_members_as_percent_of_their_mean_size": null}, "LDA against r²SCAN+rVV10": {"on_each_member's_sign": {"agree": 3, "disagree": 0}, "on_each_pair's_order": {"agree": 0, "disagree": 0, "too_close_to_tell": 3}, "mean_difference": -5.03, "mean_absolute_difference_as_percent_of_the_mean_size": 14.7, "mean_absolute_difference_in_changes_between_members_as_percent_of_their_mean_size": null}, "HSE06 against r²SCAN+rVV10": {"on_each_member's_sign": {"agree": 3, "disagree": 0}, "on_each_pair's_order": {"agree": 0, "disagree": 1, "too_close_to_tell": 2}, "mean_difference": -24.9, "mean_absolute_difference_as_percent_of_the_mean_size": 72.7, "mean_absolute_difference_in_changes_between_members_as_percent_of_their_mean_size": null}}}, {"quantity": "the tetragonal (P4₂/nmc) phase's energy over the polar phase's, in meV per formula unit", "methods_and_checks": ["DFT, from structures that the learned potential PET-MAD proposed. Each semilocal functional has its own relaxations, and any other method is a single point on those of r²SCAN+rVV10. The nearest checks against measurements follow, for r²SCAN+rVV10. The tetragonal phase's energy over the monoclinic's at 0 K, against the heats of that change in hot HfO2 and ZrO2: 28% too high on 2 values (mark 30%); the change is 98% off. This missed our marks. Whether the dopants with which one lab found a high remanent polarisation (Y, La, Sr, Ba, Nd, Sm and Er) favour polar over monoclinic HfO2, at 6.25%, more than those with a low one (Al, Ga, In, Mg, Co and Ni): 42 of 42 pairs go the right way. This met our marks. The order within either group wasn't tested. Which way HfO2's phases move with more Y, Sr, Ba, Mg or Ce, against experiment: 5 of 6 go the right way. This met our marks. The wrong one is Mg's."], "members": [{"member": "n = 0 (Zr32O64)", "r²SCAN+rVV10": 26.8, "r²SCAN": 30.4, "PBEsol": 26.0, "LDA": 10.1, "HSE06": 31.7, "RPA@r²SCAN": 24.3}, {"member": "n = 1 (Zr29Mo2O64)", "r²SCAN+rVV10": -2.0, "r²SCAN": -2.5, "PBEsol": -0.1, "LDA": -6.2, "HSE06": -7.5}, {"member": "n = 2 (Zr26Mo4O64)", "note": "Its own record lists a doubt. The cell that is listed as tetragonal is so only on average. It has distorted with the cell's own period, and only 62% of the Hf and Zr that could have eight bonds keep them. An undistorted tetragonal phase would lie higher.", "r²SCAN+rVV10": -6.5, "r²SCAN": -3.1, "PBEsol": -6.5, "LDA": -15.4, "HSE06": -3.4}], "agreement": {"margin": 2.0, "all methods": {"on_each_member's_sign": {"agree": 2, "disagree": 0, "too_close_to_tell": 1}, "on_each_pair's_order": {"agree": 2, "disagree": 1}}, "r²SCAN against r²SCAN+rVV10": {"on_each_member's_sign": {"agree": 2, "disagree": 0, "too_close_to_tell": 1}, "on_each_pair's_order": {"agree": 2, "disagree": 0, "too_close_to_tell": 1}, "mean_difference": 2.17, "mean_absolute_difference_as_percent_of_the_mean_size": 21.2, "mean_absolute_difference_in_changes_between_members_as_percent_of_their_mean_size": 12.3}, "PBEsol against r²SCAN+rVV10": {"on_each_member's_sign": {"agree": 2, "disagree": 0, "too_close_to_tell": 1}, "on_each_pair's_order": {"agree": 3, "disagree": 0}, "mean_difference": 0.367, "mean_absolute_difference_as_percent_of_the_mean_size": 7.6, "mean_absolute_difference_in_changes_between_members_as_percent_of_their_mean_size": 8.1}, "LDA against r²SCAN+rVV10": {"on_each_member's_sign": {"agree": 2, "disagree": 0, "too_close_to_tell": 1}, "on_each_pair's_order": {"agree": 3, "disagree": 0}, "mean_difference": -9.93, "mean_absolute_difference_as_percent_of_the_mean_size": 84.4, "mean_absolute_difference_in_changes_between_members_as_percent_of_their_mean_size": 37.5}, "HSE06 against r²SCAN+rVV10": {"on_each_member's_sign": {"agree": 2, "disagree": 0, "too_close_to_tell": 1}, "on_each_pair's_order": {"agree": 2, "disagree": 1}, "mean_difference": 0.833, "mean_absolute_difference_as_percent_of_the_mean_size": 38.2, "mean_absolute_difference_in_changes_between_members_as_percent_of_their_mean_size": 31.2}}}, {"quantity": "the polar phase's gap, in eV", "methods_and_checks": ["DFT, from structures that the learned potential PET-MAD proposed. Each semilocal functional has its own relaxations, and any other method is a single point on those of r²SCAN+rVV10. The gap counts a defect's level. The nearest checks against measurements follow. The HSE06 gap, against a film of Hf0.5Zr0.5O2: 6% too high on 1 value (mark 10%). This met our marks."], "members": [{"member": "n = 0 (Zr32O64)", "r²SCAN+rVV10": 4.4, "r²SCAN": 4.4, "PBEsol": 3.87, "LDA": 3.9, "HSE06": 5.52, "G₀W₀@r²SCAN": 5.76}, {"member": "n = 1 (Zr29Mo2O64)", "r²SCAN+rVV10": 2.21, "r²SCAN": 2.22, "PBEsol": 1.93, "LDA": 1.92, "HSE06": 3.21}, {"member": "n = 2 (Zr26Mo4O64)", "r²SCAN+rVV10": 2.61, "r²SCAN": 2.63, "PBEsol": 2.31, "LDA": 2.27, "HSE06": 3.63}], "agreement": {"margin": 0.03, "all methods": {"on_each_member's_sign": {"agree": 3, "disagree": 0}, "on_each_pair's_order": {"agree": 3, "disagree": 0}}, "r²SCAN against r²SCAN+rVV10": {"on_each_member's_sign": {"agree": 3, "disagree": 0}, "on_each_pair's_order": {"agree": 3, "disagree": 0}, "mean_difference": 0.01, "mean_absolute_difference_as_percent_of_the_mean_size": 0.3, "mean_absolute_difference_in_changes_between_members_as_percent_of_their_mean_size": 0.9}, "PBEsol against r²SCAN+rVV10": {"on_each_member's_sign": {"agree": 3, "disagree": 0}, "on_each_pair's_order": {"agree": 3, "disagree": 0}, "mean_difference": -0.37, "mean_absolute_difference_as_percent_of_the_mean_size": 12.0, "mean_absolute_difference_in_changes_between_members_as_percent_of_their_mean_size": 11.4}, "LDA against r²SCAN+rVV10": {"on_each_member's_sign": {"agree": 3, "disagree": 0}, "on_each_pair's_order": {"agree": 3, "disagree": 0}, "mean_difference": -0.377, "mean_absolute_difference_as_percent_of_the_mean_size": 12.3, "mean_absolute_difference_in_changes_between_members_as_percent_of_their_mean_size": 9.6}, "HSE06 against r²SCAN+rVV10": {"on_each_member's_sign": {"agree": 3, "disagree": 0}, "on_each_pair's_order": {"agree": 3, "disagree": 0}, "mean_difference": 1.05, "mean_absolute_difference_as_percent_of_the_mean_size": 34.1, "mean_absolute_difference_in_changes_between_members_as_percent_of_their_mean_size": 5.5}}}, {"quantity": "the barrier to uniform reversal by the tetragonal structure, in meV per formula unit", "methods_and_checks": ["DFT, from structures that the learned potential PET-MAD proposed. Each semilocal functional has its own relaxations, and any other method is a single point on those of r²SCAN+rVV10. A barrier is its top over the starting state, so it leaves out the larger climb from any lower structure on the way. Barriers have no measured values. The nearest checks against measurements follow, for r²SCAN+rVV10. The steepest slope of a uniform reversal's energy against its polarisation, on the route where it's least, against the coercive fields along c of (111) HfO2 films with Ce, Y or Zr: 7.7 times as large on 5 values (mark 50%). This missed our marks. Films switch by nuclei and moving walls."], "members": [{"member": "n = 0 (Zr32O64)", "r²SCAN+rVV10": 42.2, "r²SCAN": 40.8, "PBEsol": 41.5, "LDA": 39.0, "HSE06": 41.1, "RPA@r²SCAN": 45.6}, {"member": "n = 1 (Zr29Mo2O64)", "r²SCAN+rVV10": 32.9, "r²SCAN": 27.1, "PBEsol": 34.3, "LDA": 39.9, "HSE06": 23.7}, {"member": "n = 2 (Zr26Mo4O64)", "r²SCAN+rVV10": 95.3, "r²SCAN": 92.5, "PBEsol": 88.4, "LDA": 89.5, "HSE06": 96.2}], "agreement": {"margin": 2.0, "all methods": {"on_each_member's_sign": {"agree": 3, "disagree": 0}, "on_each_pair's_order": {"agree": 2, "disagree": 0, "too_close_to_tell": 1}}, "r²SCAN against r²SCAN+rVV10": {"on_each_member's_sign": {"agree": 3, "disagree": 0}, "on_each_pair's_order": {"agree": 3, "disagree": 0}, "mean_difference": -3.33, "mean_absolute_difference_as_percent_of_the_mean_size": 5.9, "mean_absolute_difference_in_changes_between_members_as_percent_of_their_mean_size": 7.1}, "PBEsol against r²SCAN+rVV10": {"on_each_member's_sign": {"agree": 3, "disagree": 0}, "on_each_pair's_order": {"agree": 3, "disagree": 0}, "mean_difference": -2.07, "mean_absolute_difference_as_percent_of_the_mean_size": 5.3, "mean_absolute_difference_in_changes_between_members_as_percent_of_their_mean_size": 13.3}, "LDA against r²SCAN+rVV10": {"on_each_member's_sign": {"agree": 3, "disagree": 0}, "on_each_pair's_order": {"agree": 2, "disagree": 0, "too_close_to_tell": 1}, "mean_difference": -0.667, "mean_absolute_difference_as_percent_of_the_mean_size": 9.4, "mean_absolute_difference_in_changes_between_members_as_percent_of_their_mean_size": 20.5}, "HSE06 against r²SCAN+rVV10": {"on_each_member's_sign": {"agree": 3, "disagree": 0}, "on_each_pair's_order": {"agree": 3, "disagree": 0}, "mean_difference": -3.13, "mean_absolute_difference_as_percent_of_the_mean_size": 6.6, "mean_absolute_difference_in_changes_between_members_as_percent_of_their_mean_size": 16.2}}}, {"quantity": "the barrier to uniform reversal across the cation planes, in meV per formula unit", "methods_and_checks": ["DFT, from structures that the learned potential PET-MAD proposed. Each semilocal functional has its own relaxations, and any other method is a single point on those of r²SCAN+rVV10. A barrier is its top over the starting state, so it leaves out the larger climb from any lower structure on the way. Barriers have no measured values. The nearest checks against measurements follow, for r²SCAN+rVV10. The steepest slope of a uniform reversal's energy against its polarisation, on the route where it's least, against the coercive fields along c of (111) HfO2 films with Ce, Y or Zr: 7.7 times as large on 5 values (mark 50%). This missed our marks. Films switch by nuclei and moving walls."], "members": [{"member": "n = 0 (Zr32O64)", "r²SCAN+rVV10": 129.1, "r²SCAN": 142.4, "PBEsol": 134.8, "LDA": 130.7, "HSE06": 163.8, "RPA@r²SCAN": 144.0}, {"member": "n = 1 (Zr29Mo2O64)", "r²SCAN+rVV10": 126.8, "r²SCAN": 139.4, "PBEsol": 128.0, "LDA": 124.2, "HSE06": 155.2}, {"member": "n = 2 (Zr26Mo4O64)", "note": "Its own record lists a doubt. In LDA, the reversed state of the route across the cation planes relaxed to a structure nearer to the tetragonal phase.", "r²SCAN+rVV10": 137.2, "r²SCAN": 151.5, "PBEsol": 134.2, "HSE06": 175.2}], "agreement": {"margin": 2.0, "all methods": {"on_each_member's_sign": {"agree": 3, "disagree": 0}, "on_each_pair's_order": {"agree": 2, "disagree": 0, "too_close_to_tell": 1}}, "r²SCAN against r²SCAN+rVV10": {"on_each_member's_sign": {"agree": 3, "disagree": 0}, "on_each_pair's_order": {"agree": 3, "disagree": 0}, "mean_difference": 13.4, "mean_absolute_difference_as_percent_of_the_mean_size": 10.2, "mean_absolute_difference_in_changes_between_members_as_percent_of_their_mean_size": 16.3}, "PBEsol against r²SCAN+rVV10": {"on_each_member's_sign": {"agree": 3, "disagree": 0}, "on_each_pair's_order": {"agree": 2, "disagree": 0, "too_close_to_tell": 1}, "mean_difference": 1.3, "mean_absolute_difference_as_percent_of_the_mean_size": 2.5, "mean_absolute_difference_in_changes_between_members_as_percent_of_their_mean_size": 83.7}, "HSE06 against r²SCAN+rVV10": {"on_each_member's_sign": {"agree": 3, "disagree": 0}, "on_each_pair's_order": {"agree": 3, "disagree": 0}, "mean_difference": 33.7, "mean_absolute_difference_as_percent_of_the_mean_size": 25.7, "mean_absolute_difference_in_changes_between_members_as_percent_of_their_mean_size": 92.3}, "LDA against r²SCAN+rVV10": {"on_each_member's_sign": {"agree": 2, "disagree": 0}, "on_each_pair's_order": {"agree": 1, "disagree": 0}, "mean_difference": -0.5, "mean_absolute_difference_as_percent_of_the_mean_size": 1.6, "mean_absolute_difference_in_changes_between_members_as_percent_of_their_mean_size": 182.6}}}, {"quantity": "the barrier on the lowest free path found, in meV per formula unit", "methods_and_checks": ["DFT, from structures that the learned potential PET-MAD proposed. Each semilocal functional has its own relaxations, and any other method is a single point on those of r²SCAN+rVV10. A barrier is its top over the starting state, so it leaves out the larger climb from any lower structure on the way. On a free path the rows of atoms needn't reverse in step, so its barrier depends on the cell's size. The main method is r²SCAN+rVV10. The other methods have only the saddle that is highest in the main one. Barriers have no measured values. The nearest checks against measurements follow, for r²SCAN+rVV10. The steepest slope of a uniform reversal's energy against its polarisation, on the route where it's least, against the coercive fields along c of (111) HfO2 films with Ce, Y or Zr: 7.7 times as large on 5 values (mark 50%). This missed our marks. Films switch by nuclei and moving walls."], "members": [{"member": "n = 0 (Zr32O64)", "note": "Its rows are in step at its top.", "r²SCAN+rVV10": 42.2, "r²SCAN": 40.8, "PBEsol": 41.6, "LDA": 38.3, "HSE06": 40.9}, {"member": "n = 1 (Zr29Mo2O64)", "note": "Its own record lists a doubt. On the free path HSE06 has only a point at the r²SCAN+rVV10 top, and is much lower there. Its own top may lie elsewhere on that path and be higher.", "r²SCAN+rVV10": 21.7, "r²SCAN": 16.6, "PBEsol": 21.5, "LDA": 21.8, "HSE06": 11.8}, {"member": "n = 2 (Zr26Mo4O64)", "note": "Its own record lists a doubt. The structure found as the free path's top lies no higher than an end of its path in HSE06 (3.9 meV per formula unit), so it's no top there, and isn't given as a barrier.", "r²SCAN+rVV10": 14.9, "r²SCAN": 9.0, "PBEsol": 14.3, "LDA": 23.6}], "agreement": {"margin": 2.0, "all methods": {"on_each_member's_sign": {"agree": 3, "disagree": 0}, "on_each_pair's_order": {"agree": 2, "disagree": 0, "too_close_to_tell": 1}}, "r²SCAN against r²SCAN+rVV10": {"on_each_member's_sign": {"agree": 3, "disagree": 0}, "on_each_pair's_order": {"agree": 3, "disagree": 0}, "mean_difference": -4.13, "mean_absolute_difference_as_percent_of_the_mean_size": 15.7, "mean_absolute_difference_in_changes_between_members_as_percent_of_their_mean_size": 16.5}, "PBEsol against r²SCAN+rVV10": {"on_each_member's_sign": {"agree": 3, "disagree": 0}, "on_each_pair's_order": {"agree": 3, "disagree": 0}, "mean_difference": -0.467, "mean_absolute_difference_as_percent_of_the_mean_size": 1.8, "mean_absolute_difference_in_changes_between_members_as_percent_of_their_mean_size": 1.5}, "LDA against r²SCAN+rVV10": {"on_each_member's_sign": {"agree": 3, "disagree": 0}, "on_each_pair's_order": {"agree": 2, "disagree": 0, "too_close_to_tell": 1}, "mean_difference": 1.63, "mean_absolute_difference_as_percent_of_the_mean_size": 16.1, "mean_absolute_difference_in_changes_between_members_as_percent_of_their_mean_size": 46.2}, "HSE06 against r²SCAN+rVV10": {"on_each_member's_sign": {"agree": 2, "disagree": 0}, "on_each_pair's_order": {"agree": 1, "disagree": 0}, "mean_difference": -5.6, "mean_absolute_difference_as_percent_of_the_mean_size": 17.5, "mean_absolute_difference_in_changes_between_members_as_percent_of_their_mean_size": 42.0}}}, {"quantity": "the polarisation that reverses by the tetragonal structure, in μC/cm²", "methods_and_checks": ["DFT, from structures that the learned potential PET-MAD proposed. Each semilocal functional has its own relaxations, and any other method is a single point on those of r²SCAN+rVV10. The nearest checks against measurements follow, for r²SCAN+rVV10. The polarisation by the tetragonal route, against spontaneous ones inferred from Y-doped HfO2 films: 12% off on 3 values (mark 20%). This met our marks. That polarisation, against √3 times the remanent one of (111) HfO2 films with Ce, Y or Zr: 2.1 times as large on 5 values (mark 20%); the changes are 46% off; 2 of 2 go the right way. This missed our marks. A remanent value counts only the part of a film that is polar and switches."], "members": [{"member": "n = 0 (Zr32O64)", "r²SCAN+rVV10": 53.7, "r²SCAN": 51.7, "PBEsol": 54.5, "LDA": 56.4}, {"member": "n = 1 (Zr29Mo2O64)", "r²SCAN+rVV10": 52.7, "r²SCAN": 48.8, "PBEsol": 53.8, "LDA": 56.9}, {"member": "n = 2 (Zr26Mo4O64)", "r²SCAN+rVV10": 41.2, "r²SCAN": 38.4, "PBEsol": 41.4, "LDA": 54.9}], "agreement": {"margin": 0.3, "all methods": {"on_each_member's_sign": {"agree": 3, "disagree": 0}, "on_each_pair's_order": {"agree": 2, "disagree": 1}}, "r²SCAN against r²SCAN+rVV10": {"on_each_member's_sign": {"agree": 3, "disagree": 0}, "on_each_pair's_order": {"agree": 3, "disagree": 0}, "mean_difference": -2.9, "mean_absolute_difference_as_percent_of_the_mean_size": 5.9, "mean_absolute_difference_in_changes_between_members_as_percent_of_their_mean_size": 15.2}, "PBEsol against r²SCAN+rVV10": {"on_each_member's_sign": {"agree": 3, "disagree": 0}, "on_each_pair's_order": {"agree": 3, "disagree": 0}, "mean_difference": 0.7, "mean_absolute_difference_as_percent_of_the_mean_size": 1.4, "mean_absolute_difference_in_changes_between_members_as_percent_of_their_mean_size": 7.2}, "LDA against r²SCAN+rVV10": {"on_each_member's_sign": {"agree": 3, "disagree": 0}, "on_each_pair's_order": {"agree": 2, "disagree": 1}, "mean_difference": 6.87, "mean_absolute_difference_as_percent_of_the_mean_size": 14.0, "mean_absolute_difference_in_changes_between_members_as_percent_of_their_mean_size": 88.0}}}, {"quantity": "the polarisation that reverses across the cation planes, in μC/cm²", "methods_and_checks": ["DFT, from structures that the learned potential PET-MAD proposed. Each semilocal functional has its own relaxations, and any other method is a single point on those of r²SCAN+rVV10. The nearest checks against measurements follow, for r²SCAN+rVV10. The polarisation by the tetragonal route, against spontaneous ones inferred from Y-doped HfO2 films: 12% off on 3 values (mark 20%). This met our marks. That polarisation, against √3 times the remanent one of (111) HfO2 films with Ce, Y or Zr: 2.1 times as large on 5 values (mark 20%); the changes are 46% off; 2 of 2 go the right way. This missed our marks. A remanent value counts only the part of a film that is polar and switches."], "members": [{"member": "n = 0 (Zr32O64)", "r²SCAN+rVV10": 66.5, "r²SCAN": 67.8, "PBEsol": 66.2, "LDA": 66.1}, {"member": "n = 1 (Zr29Mo2O64)", "r²SCAN+rVV10": 67.6, "r²SCAN": 70.3, "PBEsol": 67.1, "LDA": 66.1}, {"member": "n = 2 (Zr26Mo4O64)", "note": "Its own record lists a doubt. In LDA, the reversed state of the route across the cation planes relaxed to a structure nearer to the tetragonal phase.", "r²SCAN+rVV10": 82.7, "r²SCAN": 84.0, "PBEsol": 82.8}], "agreement": {"margin": 0.3, "all methods": {"on_each_member's_sign": {"agree": 3, "disagree": 0}, "on_each_pair's_order": {"agree": 2, "disagree": 0, "too_close_to_tell": 1}}, "r²SCAN against r²SCAN+rVV10": {"on_each_member's_sign": {"agree": 3, "disagree": 0}, "on_each_pair's_order": {"agree": 3, "disagree": 0}, "mean_difference": 1.77, "mean_absolute_difference_as_percent_of_the_mean_size": 2.4, "mean_absolute_difference_in_changes_between_members_as_percent_of_their_mean_size": 8.6}, "PBEsol against r²SCAN+rVV10": {"on_each_member's_sign": {"agree": 3, "disagree": 0}, "on_each_pair's_order": {"agree": 3, "disagree": 0}, "mean_difference": -0.233, "mean_absolute_difference_as_percent_of_the_mean_size": 0.4, "mean_absolute_difference_in_changes_between_members_as_percent_of_their_mean_size": 3.7}, "LDA against r²SCAN+rVV10": {"on_each_member's_sign": {"agree": 2, "disagree": 0}, "on_each_pair's_order": {"agree": 0, "disagree": 0, "too_close_to_tell": 1}, "mean_difference": -0.95, "mean_absolute_difference_as_percent_of_the_mean_size": 1.4, "mean_absolute_difference_in_changes_between_members_as_percent_of_their_mean_size": 100.0}}}]}